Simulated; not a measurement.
{"material": "amorphous Mg₀.₈Sn₀.₂O₁.₂ on GaN", "family": "amorphous insulators on GaN and silicon carbide", "design": {"channel": "GaN", "host": "Mg", "guest": "Sn", "share": 0.2, "nitrogen": 0}, "what": "one cell of amorphous Mg₀.₈Sn₀.₂O₁.₂", "formula": "Mg44Sn11O66", "method": "Quenched from the melt with the learned potential PET-MAD, which also gave the vibrations, and relaxed with its cell in r²SCAN (our DFT code). The gap with vibrations is from one snapshot, so its difference from the gap at rest is noisy. A gap is at Γ. It passes over one filled level for every 20 anions, and up to as many empty ones that are spread over fewer than ten atoms. The optical permittivity is from r²SCAN in VASP.", "check_against_measurements": {"summary": "Barriers for holes were compared with 18 photoemission values from three groups, mostly of simple oxides on GaN. A change of insulator within one group's values was 0.63 eV off, against 1.03 eV for predicting no change, but among the metal oxides alone it was hardly better than predicting no change. Barriers for electrons failed the same check (1.6 eV off, no better than no change), and oxynitrides, the interface's own dipole and the other properties are unchecked.", "properties": {"barrier for holes": {"bar": "missed, with an error in a change of 0.63 eV, where 0.5 was allowed and predicting no change gives 1.03", "least_change_taken_as_resolved": "0.65 eV"}}, "failed": {"barrier for electrons": "an error in a change of 1.63 eV, against a bar of 0.50 and 1.60 for predicting no change"}}, "known_limit": "Against 12 measured cases on GaN and SiC, ten of this method's conduction edges were within about 0.8 eV, as often high as low. MgO's was about 3 eV too low, and that of an oxide of Al and Ti 1.5 eV too high. So a change in the barrier for electrons between insulators was no better than predicting none.", "caveats": ["By our own rule, a cell is partly crystallised if its cations' strongest Bragg peak is over half a perfect crystal's. Glassy ones have 0.15 to 0.4 of it, and some lie between.", "The hybrid's gaps of these glasses can miss those of real films by about 2 eV either way. Silica's is 9.9 eV against a measured 8.9 (Afanas'ev and Stesmans, 2000), and MgO's barriers on GaN are 2.3 eV for holes and 0.1 for electrons, against a measured 1.2 and 2.8 (Supardan and colleagues, 2019)."], "quench_ps": 14.7, "partly_crystallised": false, "density_g_cm3": 4.052, "optical_permittivity_zz": 3.202, "gap_ev": {"r2scan": 2.809, "hse06": 3.823, "dielectric_dependent_pbe0": 5.158, "dielectric_dependent_pbe0_with_vibrations": 5.088}, "cations": {"Mg": {"anions_around": 4.773, "median_bond_angstrom": 2.045}, "Sn": {"anions_around": 5.545, "median_bond_angstrom": 2.064}}, "largest_force_left_ev_angstrom": 0.011, "structure_from_learned_potential": {"lattice_angstrom": [[11.202, 0.0, 0.0], [0.0, 11.202, 0.0], [0.0, 0.0, 11.202]], "sites_fractional": [["O", 0.9804, 0.023, 0.3453], ["O", 0.6025, 0.3147, 0.07], ["O", 0.4817, 0.5059, 0.9315], ["O", 0.8911, 0.9149, 0.1491], ["O", 0.37, 0.8599, 0.0399], ["O", 0.3655, 0.6627, 0.1761], ["O", 0.3066, 0.0368, 0.4842], ["Mg", 0.0663, 0.6543, 0.3336], ["Sn", 0.1475, 0.9942, 0.4038], ["Sn", 0.8644, 0.3039, 0.8152], ["O", 0.3463, 0.8879, 0.6698], ["O", 0.0076, 0.8667, 0.7132], ["O", 0.5706, 0.3443, 0.6272], ["O", 0.1299, 0.3823, 0.56], ["Mg", 0.636, 0.0341, 0.8117], ["O", 0.4345, 0.2016, 0.3593], ["Mg", 0.2908, 0.2202, 0.4848], ["Mg", 0.0981, 0.1372, 0.9173], ["Sn", 0.2462, 0.5181, 0.5274], ["Mg", 0.7143, 0.1728, 0.063], ["O", 0.8652, 0.2541, 0.99], ["Mg", 0.6483, 0.5959, 0.9106], ["Mg", 0.1967, 0.2265, 0.1654], ["Mg", 0.6318, 0.7503, 0.7273], ["Mg", 0.2678, 0.7725, 0.5719], ["Sn", 0.3305, 0.4014, 0.9394], ["Mg", 0.8093, 0.612, 0.1414], ["Sn", 0.2483, 0.7167, 0.0418], ["O", 0.2152, 0.5371, 0.9845], ["Mg", 0.9676, 0.0342, 0.6869], ["Mg", 0.3447, 0.5001, 0.2499], ["Mg", 0.1546, 0.5856, 0.8059], ["Sn", 0.4699, 0.2513, 0.1877], ["O", 0.3556, 0.1111, 0.1352], ["Mg", 0.8771, 0.784, 0.802], ["Sn", 0.7302, 0.9347, 0.5616], ["Mg", 0.4907, 0.0008, 0.0595], ["O", 0.5386, 0.7448, 0.8798], ["O", 0.1897, 0.514, 0.3506], ["O", 0.1717, 0.1945, 0.3481], ["Mg", 0.2294, 0.9796, 0.0909], ["O", 0.8287, 0.1893, 0.2079], ["Mg", 0.3295, 0.7797, 0.3165], ["O", 0.9973, 0.4349, 0.7775], ["O", 0.7367, 0.4403, 0.8576], ["Mg", 0.5195, 0.34, 0.4426], ["Sn", 0.8019, 0.6507, 0.4276], ["O", 0.7043, 0.2015, 0.7985], ["O", 0.5401, 0.6011, 0.6722], ["Mg", 0.533, 0.6614, 0.5055], ["Mg", 0.4057, 0.3427, 0.6856], ["O", 0.1056, 0.6689, 0.1586], ["Mg", 0.3439, 0.1409, 0.8429], ["Mg", 0.2373, 0.0361, 0.6561], ["O", 0.2908, 0.2049, 0.6721], ["O", 0.7466, 0.9017, 0.7432], ["O", 0.4521, 0.8913, 0.3712], ["O", 0.2053, 0.0185, 0.8353], ["Mg", 0.0866, 0.5074, 0.0928], ["O", 0.1324, 0.8552, 0.0138], ["O", 0.2789, 0.7244, 0.8557], ["Mg", 0.5955, 0.3418, 0.8936], ["Mg", 0.9609, 0.4343, 0.577], ["O", 0.9181, 0.5068, 0.0456], ["O", 0.5951, 0.8618, 0.1386], ["O", 0.6465, 0.6151, 0.085], ["Sn", 0.746, 0.8816, 0.0542], ["Mg", 0.0187, 0.7497, 0.5762], ["Mg", 0.6846, 0.4905, 0.6718], ["Sn", 0.8913, 0.3487, 0.1387], ["O", 0.7247, 0.5101, 0.4989], ["O", 0.4408, 0.2841, 0.8553], ["O", 0.7727, 0.6456, 0.7649], ["O", 0.3269, 0.3582, 0.1267], ["Mg", 0.0957, 0.3564, 0.3662], ["O", 0.7131, 0.0266, 0.9707], ["O", 0.0219, 0.6855, 0.8723], ["Mg", 0.5069, 0.7252, 0.0661], ["O", 0.8577, 0.8107, 0.5033], ["Mg", 0.616, 0.4674, 0.1623], ["O", 0.1649, 0.6439, 0.6322], ["O", 0.0632, 0.3584, 0.1843], ["Mg", 0.4207, 0.6122, 0.8003], ["O", 0.2373, 0.9304, 0.2615], ["O", 0.6765, 0.2469, 0.4315], ["O", 0.3573, 0.661, 0.4657], ["Mg", 0.1332, 0.8471, 0.837], ["O", 0.0843, 0.0654, 0.5608], ["Mg", 0.4593, 0.9467, 0.5452], ["O", 0.8334, 0.0889, 0.5771], ["O", 0.2938, 0.4701, 0.7591], ["Mg", 0.8978, 0.5565, 0.8691], ["O", 0.5944, 0.0573, 0.612], ["Mg", 0.1472, 0.3131, 0.7323], ["O", 0.4748, 0.0247, 0.8821], ["O", 0.205, 0.2748, 0.9065], ["O", 0.9944, 0.1806, 0.7817], ["O", 0.9387, 0.3241, 0.4267], ["O", 0.5878, 0.108, 0.1799], ["O", 0.5918, 0.82, 0.5688], ["O", 0.8304, 0.744, 0.9887], ["O", 0.502, 0.4185, 0.2803], ["Mg", 0.9926, 0.7719, 0.0613], ["Mg", 0.3792, 0.0393, 0.3126], ["Mg", 0.8794, 0.8821, 0.3274], ["Mg", 0.9605, 0.1567, 0.4653], ["O", 0.1005, 0.1045, 0.0863], ["Mg", 0.7816, 0.3784, 0.3971], ["O", 0.1356, 0.8085, 0.4463], ["O", 0.7801, 0.4517, 0.2363], ["Mg", 0.3958, 0.8702, 0.8488], ["O", 0.8897, 0.7035, 0.2755], ["O", 0.9672, 0.5958, 0.4844], ["Sn", 0.691, 0.2138, 0.6122], ["Mg", 0.9615, 0.0727, 0.1779], ["Mg", 0.6028, 0.8487, 0.3138], ["O", 0.7233, 0.9604, 0.3752], ["O", 0.8194, 0.3436, 0.6424], ["Mg", 0.6973, 0.1217, 0.3147], ["O", 0.6415, 0.6888, 0.3618], ["O", 0.3665, 0.3901, 0.5112]]}, "structure_after_r2scan": {"lattice_angstrom": [[11.329, 0.207, 0.055], [0.207, 11.221, -0.092], [0.055, -0.092, 11.066]], "sites_fractional": [["O", 0.981, 0.0248, 0.3474], ["O", 0.5997, 0.3158, 0.0689], ["O", 0.4788, 0.5031, 0.925], ["O", 0.8921, 0.9195, 0.151], ["O", 0.3679, 0.8595, 0.0407], ["O", 0.366, 0.6621, 0.1749], ["O", 0.3059, 0.0367, 0.4843], ["Mg", 0.0727, 0.6554, 0.3341], ["Sn", 0.148, 0.9986, 0.4033], ["Sn", 0.8612, 0.3022, 0.8145], ["O", 0.3453, 0.886, 0.6683], ["O", 0.0055, 0.8682, 0.7187], ["O", 0.5693, 0.3469, 0.6268], ["O", 0.1256, 0.3858, 0.5592], ["Mg", 0.635, 0.0352, 0.8136], ["O", 0.4371, 0.1977, 0.3584], ["Mg", 0.2907, 0.2188, 0.4847], ["Mg", 0.0996, 0.1431, 0.9186], ["Sn", 0.2433, 0.5156, 0.5303], ["Mg", 0.7173, 0.177, 0.0597], ["O", 0.8635, 0.2575, 0.9902], ["Mg", 0.6453, 0.5927, 0.908], ["Mg", 0.199, 0.2285, 0.1636], ["Mg", 0.6322, 0.7505, 0.7275], ["Mg", 0.2674, 0.7722, 0.5698], ["Sn", 0.3302, 0.4026, 0.9386], ["Mg", 0.8039, 0.6149, 0.14], ["Sn", 0.2477, 0.7175, 0.0439], ["O", 0.2147, 0.5393, 0.9831], ["Mg", 0.9653, 0.0342, 0.6876], ["Mg", 0.3452, 0.5019, 0.2524], ["Mg", 0.1596, 0.5929, 0.8066], ["Sn", 0.4706, 0.2507, 0.1857], ["O", 0.3566, 0.1117, 0.1333], ["Mg", 0.8741, 0.7843, 0.8048], ["Sn", 0.7276, 0.9332, 0.5625], ["Mg", 0.4884, 0.9992, 0.0602], ["O", 0.5336, 0.7409, 0.8778], ["O", 0.1923, 0.5112, 0.3514], ["O", 0.1764, 0.1932, 0.3461], ["Mg", 0.2285, 0.9803, 0.0878], ["O", 0.8282, 0.1921, 0.208], ["Mg", 0.3308, 0.7809, 0.3154], ["O", 0.9886, 0.4297, 0.7743], ["O", 0.7307, 0.4384, 0.8524], ["Mg", 0.5161, 0.3352, 0.4423], ["Sn", 0.8109, 0.6502, 0.4279], ["O", 0.7013, 0.2009, 0.8011], ["O", 0.5444, 0.6028, 0.6672], ["Mg", 0.5295, 0.6677, 0.5038], ["Mg", 0.4039, 0.3379, 0.6851], ["O", 0.1073, 0.6692, 0.1592], ["Mg", 0.3443, 0.1407, 0.8456], ["Mg", 0.2358, 0.0377, 0.6578], ["O", 0.2896, 0.2038, 0.6736], ["O", 0.7415, 0.8981, 0.7437], ["O", 0.4533, 0.8866, 0.3689], ["O", 0.2097, 0.0183, 0.8409], ["Mg", 0.0852, 0.5083, 0.0901], ["O", 0.129, 0.856, 0.0176], ["O", 0.2779, 0.7255, 0.8556], ["Mg", 0.5916, 0.3422, 0.8908], ["Mg", 0.9505, 0.4372, 0.5724], ["O", 0.9179, 0.5071, 0.0461], ["O", 0.5955, 0.8617, 0.138], ["O", 0.6425, 0.6117, 0.0835], ["Sn", 0.7475, 0.8884, 0.0603], ["Mg", 0.0214, 0.7535, 0.5759], ["Mg", 0.6857, 0.4889, 0.6707], ["Sn", 0.894, 0.3499, 0.1404], ["O", 0.762, 0.5069, 0.5109], ["O", 0.4399, 0.2803, 0.8552], ["O", 0.7732, 0.6457, 0.7691], ["O", 0.3277, 0.3593, 0.1268], ["Mg", 0.0963, 0.3564, 0.3681], ["O", 0.7221, 0.028, 0.9676], ["O", 0.0202, 0.6845, 0.8752], ["Mg", 0.5064, 0.7279, 0.0642], ["O", 0.859, 0.811, 0.505], ["Mg", 0.6151, 0.467, 0.1651], ["O", 0.1665, 0.6492, 0.6331], ["O", 0.064, 0.3616, 0.1839], ["Mg", 0.4221, 0.6129, 0.7964], ["O", 0.2397, 0.9321, 0.2598], ["O", 0.677, 0.2458, 0.4305], ["O", 0.3573, 0.6573, 0.4629], ["Mg", 0.1329, 0.8508, 0.8396], ["O", 0.0831, 0.0684, 0.5637], ["Mg", 0.458, 0.9474, 0.5455], ["O", 0.8301, 0.082, 0.578], ["O", 0.2934, 0.4716, 0.7543], ["Mg", 0.8994, 0.5568, 0.8696], ["O", 0.5918, 0.0596, 0.6126], ["Mg", 0.1419, 0.3151, 0.731], ["O", 0.4754, 0.0209, 0.8826], ["O", 0.204, 0.2795, 0.908], ["O", 0.9945, 0.178, 0.7841], ["O", 0.9399, 0.3224, 0.421], ["O", 0.5912, 0.1078, 0.1735], ["O", 0.5915, 0.8221, 0.5677], ["O", 0.8285, 0.7457, 0.9949], ["O", 0.5012, 0.4169, 0.283], ["Mg", 0.9918, 0.7698, 0.0613], ["Mg", 0.3778, 0.0384, 0.3115], ["Mg", 0.8829, 0.8841, 0.3296], ["Mg", 0.9533, 0.1582, 0.4706], ["O", 0.101, 0.1087, 0.0879], ["Mg", 0.7813, 0.3734, 0.3952], ["O", 0.1376, 0.813, 0.4459], ["O", 0.7781, 0.4538, 0.2375], ["Mg", 0.3931, 0.8701, 0.8488], ["O", 0.8888, 0.7054, 0.2724], ["O", 0.9784, 0.601, 0.4808], ["Sn", 0.6886, 0.2114, 0.6135], ["Mg", 0.9631, 0.0744, 0.1789], ["Mg", 0.6063, 0.8416, 0.3156], ["O", 0.7216, 0.957, 0.3732], ["O", 0.8218, 0.3271, 0.6389], ["Mg", 0.6968, 0.1187, 0.3112], ["O", 0.6477, 0.6801, 0.3664], ["O", 0.3626, 0.3839, 0.5124]]}, "run_times": ["r²SCAN and HSE06 on the channel's crystal in our DFT code (4 atoms): 11 s on 16 vCPUs (Intel Xeon).", "melt, quench and vibrations of the glass with PET-MAD, 6 runs (121 atoms): 2,521 to 2,920 s each on 4 vCPUs (AMD EPYC).", "r²SCAN relaxation of the glass in our DFT code, 6 runs (121 atoms): 97 to 384 s each on 16 vCPUs (AMD EPYC, Intel Xeon).", "levels of the glass in our DFT code, once with HSE06 and twice with dielectric-dependent PBE0, 6 runs (121 atoms): 263 to 393 s each on 16 vCPUs (AMD EPYC).", "melt and quench of the insulator on the channel with PET-MAD, 10 runs (309 atoms): 650 to 1,788 s each on 16 vCPUs (AMD EPYC, Intel Xeon).", "r²SCAN relaxation of the stack in our DFT code, 10 runs (399 atoms): 354 to 1,580 s each on 16 vCPUs (AMD EPYC, Intel Xeon)."]}